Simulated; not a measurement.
{"formula": "LaBi2O4Se", "space_group": "P4/mmm", "property": "Bader charges", "method": {"name": "r²SCAN, with Bader's analysis of the density", "program": "our DFT code", "known_error": "In our tests on over 100 crystals, our DFT code's and VASP's mean charges of an element differed by 0.01 e in the median, and by about 0.3 e at most, in perchlorates, where our DFT code's match a calculation with all the electrons."}, "notes": ["A Bader charge is not an oxidation state: in a salt it's usually smaller, and in an alloy it also counts how the atoms share the space.", "Our own script averages the atoms' charges, and gives any maximum of the density on a bond between two like atoms of a non-metal or metalloid to those atoms.", "Electrons between the atoms, as in an electride, count as an atom's unless the density has a maximum there.", "The values leave out spin–orbit coupling.", "The remaining notes are on the crystal's structure and ground state.", "Without a U, r²SCAN can turn an insulating oxide or halide with moments into a metal.", "r²SCAN can give a metal moments that are too large, or that the real one lacks, and can choose the wrong order."], "caution": "The crystal's structure or ground state is in some doubt; see the notes after the results.", "structure": {"cell": {"a": 3.936, "c": 9.496}, "sites": [["La", "1a", 0, 0, 0], ["Bi", "2h", 0.5, 0.5, 0.2751], ["O", "4i", 0, 0.5, 0.1607], ["Se", "1b", 0, 0, 0.5]], "relaxed_in": "r²SCAN", "starting_structure": "a calculated one from the Alexandria database"}, "values": {"mean_charges_e": {"La": 2.18, "Bi": 1.82, "O": -1.28, "Se": -0.69}, "mean_basin_volumes_Å3": {"La": 17.5, "Bi": 20.5, "O": 13.6, "Se": 34.2}}, "ground_state": {"method": "r²SCAN", "program": "our DFT code", "energy_above_hull_meV_per_atom": 80, "magnetic_order": "ferromagnetic", "kind_of_order_is_decided_in_this_method": false}, "notes_on_the_results": {"notes": ["The remaining notes are on the crystal's structure and ground state.", "The magnetic order is undecided, since the lowest states are too close to rank with confidence."]}, "run_times": {"this_property": ["Our DFT code, r²SCAN single point with Bader charges (8 atoms, 648 k-points, spin-polarised): 80 s on 4 vCPUs (Intel Xeon)."]}}